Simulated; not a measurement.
{"formula": "HgGa2Se4", "space_group": "I-4", "property": "relaxed structure and ground state", "method": {"name": "r²SCAN+D4", "program": "dft", "in_general": "The crystal is relaxed with density functional theory in a plane-wave PAW code, using r²SCAN+D4, with spin. That is r²SCAN, a meta-GGA functional, with the D4 correction for dispersion forces. DFT starts from a learned potential's guess (PET-MAD or PET-OMat) where that lies near the starting structure, and from the starting structure too where the guess goes far. A few collinear magnetic orders are tried wherever a moment survives, and the relaxation keeps the starting symmetry unless such an order lowers it. All this is at 0 K, for perfectly ordered crystals, without zero-point energy, spin–orbit coupling or a Hubbard U. D4 adds an attraction between pairs of atoms, whose strength goes by their elements, their numbers of neighbours and their estimated charges, and a term for triples. For many elements the pairs' strength can change abruptly with the number of neighbours, which put steps of up to 40 meV per atom in the energies of their measured crystals as we scaled the cells. Such steps turned up with Be, Na, Mg, K, Ca, Cr, Mn, Fe, Co, Ni, Rb, Sr, Tc, Ru, Pd, In, Sn, Cs, Ba, Eu, Re, Os, Tl and Pb, though seldom with some of them. Smaller ones, of up to about 7 meV per atom, also turned up with some of the other elements, most often Mo and W."}, "values": {"volume_Å3_per_atom": 25.67, "density_g_per_cm3": 6.06, "formation_energy_eV_per_atom": -0.602, "band_gap_eV": 1.44, "least_direct_gap_eV": 1.44, "magnetic_order": "none"}, "structure": {"cell": {"a": 5.77, "c": 10.792}, "sites": [["Hg", "2a", 0, 0, 0], ["Ga", "2b", 0, 0, 0.5], ["Ga", "2c", 0, 0.5, 0.25], ["Se", "8g", 0.2237, 0.2386, 0.6396]], "relaxed_in": "r²SCAN+D4", "starting_structure": "a calculated one from the Materials Project", "before_relaxation": {"space_group": "I-4", "cell": {"a": 5.803, "c": 10.873}, "sites": [["Hg", "2a", 0, 0, 0], ["Ga", "2b", 0, 0, 0.5], ["Ga", "2c", 0, 0.5, 0.25], ["Se", "8g", 0.225, 0.237, 0.6388]]}}, "notes_on_the_results": {"notes": ["Relaxed HgGa₂Se₄: space group I-4, 7 atoms in the primitive cell, 25.67 Å³ per atom, 6.06 g/cm³", "Neighbours: Hg has 4 Se at 2.66 Å [HgSe₄ tetrahedron]. Ga1 has 4 Se at 2.41 Å [GaSe₄ tetrahedron, angles 103 to 113°]. Ga2 has 4 Se at 2.42 Å [GaSe₄ tetrahedron, angles 104 to 121°]. Se has 2 Ga at 2.41 and 2.42 Å and 1 Hg at 2.66 Å. The shortest Hg–Ga distance is 3.95 Å and Ga–Ga 3.95 Å.", "Formation energy: −0.602 eV per atom, from solid Hg (space group R-3m), α-Ga (space group Cmce) and trigonal Se (space group P3_121).", "Magnetism: no moments survive from a start with parallel spins.", "Band gap (r²SCAN+D4): 1.44 eV, direct, at Γ."]}, "run_times": {"this_calculation": ["r²SCAN+D4 single point, 2 runs (7 atoms): 12 s (4×4×4 k-mesh, spin-polarised) and 14 s (200 k-points) on 4 vCPUs (Intel Xeon).", "r²SCAN+D4 relaxation (7 atoms, 4×4×4 k-mesh, 5 steps): 12 s on 4 vCPUs (Intel Xeon).", "r²SCAN+D4 single point with band energies, 2 runs (7 atoms, 4×4×4 k-mesh): 7 s (bands at 3 k-points) and 16 s (bands at 62 k-points) on 4 vCPUs (Intel Xeon).", "Together these used 4.1 vCPU-minutes."]}}